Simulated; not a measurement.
{"formula": "Ga3AlAs4", "space_group": "P-43m", "property": "a dopant's or impurity's charge states, levels and formation energy", "of": {"defect": "Pt on Ga's site"}, "series": ["Guests on Ga's site in Ga3AlAs4 (P-43m)", "Pt on Ga's site in different crystals"], "results": {"r²SCAN": {"method": {"name": "r²SCAN supercell at one k-point, searched from several starting structures in PBEsol, corrected for its size, and set against HSE06's band edges, with the energies of the states that are stable or nearly so from a larger supercell of 96 atoms at four k-points", "program": "VASP 6.6.1 for the supercells and the alignment of the band edges, and our DFT code for the host's permittivities, gap in HSE06 and competing phases, with our own scripts for the search, the relaxations and the size correction", "known_error": "As it's run here, against 33 measured levels of 4d and 5d metals on a site (21 in Si or Ge), this method was 0.18 eV off on average, or 14% of the gap (35% at worst), and mostly too high, where guessing mid-gap is 26% off. Any that it didn't find in the gap (5) count as at its edge. That passed our mark. The tests of the method as it's run here weren't blind: the calculation, and our rules for which values count, were refined after results on those cases had been seen, though nothing was fitted to them. Localised holes have come out as much as 0.8 eV too deep, which for Zn in Ga₂O₃ was 108% of the measured depth. Formation energies were checked only for 8 interstitial 3d metals in Si, and were 0.43 eV (16%) from measured ones on average, and mostly too low.", "formation_energies": "They are VASP's, all raised by 0.01 eV, which is our DFT code's difference from it on single points at a charge of −1, each with its own elements. That is because VASP's PAW files here are lighter."}, "values": {"host_band_gap_in_HSE06_eV": 1.67, "stable_charges": [2, 1, 0, -1, -2], "transition_levels": [{"charges": "+2/+1", "above_valence_band_eV": 0.05, "below_conduction_band_eV": 1.62}, {"charges": "+1/0", "above_valence_band_eV": 0.34, "below_conduction_band_eV": 1.33}, {"charges": "0/-1", "above_valence_band_eV": 0.81, "below_conduction_band_eV": 0.86}, {"charges": "-1/-2", "above_valence_band_eV": null, "below_conduction_band_eV": null}], "formation_energy_with_fermi_level_at_valence_band_top_eV": {"+2": 2.27, "+1": 2.33, "0": 2.67, "-1": 3.48, "-2": 4.79, "-3": 6.66}, "formation_energy_with_fermi_level_in_mid_gap_eV": 2.64, "growth_for_these_energies": {"favours_the_defect": "most", "chemical_potentials_from_elements_at_0_K_eV": {"Pt": -1.24, "Ga": -0.64}, "in_equilibrium_with": ["solid GaAs from the Materials Project", "solid PtAs₂ from the Materials Project", "solid AlAs from the Materials Project", "solid PtAl from the Materials Project"]}, "unpaired_electrons": {"+2": 1, "+1": null, "0": null, "-1": null, "-2": 1}, "capture_of_a_carrier": {"check_of_the_relaxation_energy": {"method": "r²SCAN in VASP, on its own structures, corrected for each cell's size", "in_the_first_supercell_at_one_k_point_eV": 0.17, "in_96_atoms_with_four_k_points_eV": 0.12}, "charge_before": 0, "captures": "electron", "zero_phonon_line_eV": 0.87, "relaxation_energy_eV": 0.17, "mean_phonon_energy_meV": 23, "huang_rhys_factor": 7.2, "classical_barrier_to_nonradiative_capture_eV": 0.73, "emission_peak_if_radiative_eV": 0.7, "emission_width_at_300_K_eV": 0.23}}, "bader_charges": {"method": "Bader's partition of r²SCAN's density in our DFT code, on VASP's structures and spins, in units of e. They are usually much smaller than formal charges.", "by_the_cell's_charge": {"+2": {"guest": -0.3, "atom_that_it_replaces": 0.77, "nearest_neighbours": [{"element": "As", "count": 4, "mean_charge": -0.66, "in_the_perfect_crystal": -1.1}]}, "+1": {"guest": -0.32, "atom_that_it_replaces": 0.77, "nearest_neighbours": [{"element": "As", "count": 4, "mean_charge": -0.73, "in_the_perfect_crystal": -1.1}]}, "0": {"guest": -0.33, "atom_that_it_replaces": 0.77, "nearest_neighbours": [{"element": "As", "count": 4, "mean_charge": -0.81, "in_the_perfect_crystal": -1.1}]}, "−1": {"guest": -0.37, "atom_that_it_replaces": 0.77, "nearest_neighbours": [{"element": "As", "count": 4, "mean_charge": -0.88, "in_the_perfect_crystal": -1.1}]}}}, "second_code": {"method": "Our DFT code repeated the stable states in r²SCAN as single points on VASP's structures and spins, with its own PAW files and its own energies of the elements. It then searched each for a lower electronic state, with the spin free and the atoms held. The structures, the band edges, any change in a larger supercell and any hydrogen-like estimate are taken from the first calculation, so those aren't checked. For a localised carrier only the closed shell at its structure was repeated, since its energy is taken from that.", "levels_above_valence_band": {"(+2/+1)": {"VASP_eV": 0.05, "dft_eV": 0.06, "difference_as_percent_of_the_gap": 0.2}, "(+1/0)": {"VASP_eV": 0.34, "dft_eV": 0.34, "difference_as_percent_of_the_gap": 0.1}, "(0/−1)": {"VASP_eV": 0.81, "dft_eV": 0.8, "difference_as_percent_of_the_gap": -0.2}}, "formation_energy_from_the_elements_in_mid_gap": {"VASP_eV": 2.02, "dft_eV": 2.04, "difference_as_percent": 0.7}, "search_by_charge": {"+2": "It found no state more than 0.05 eV lower.", "+1": "It found no state more than 0.05 eV lower.", "0": "It found no state more than 0.05 eV lower.", "−1": "It found no state more than 0.05 eV lower."}}, "g0w0": {"method": "Our DFT code ran G₀W₀ from r²SCAN, without spin–orbit coupling, on the host's own cell, with a k-mesh of 3×3×3, and on the defect's closed shells, with the supercell's 48 sites and one k-point. A closed shell's quasiparticle gives the level with the atoms held, and our own code corrects that for the cell's size, taking its charge as a point. VASP's energy of the relaxation that follows is added where an electron leaves, and subtracted where one arrives. A level that takes several electrons at once is the mean of its steps. These levels weren't converged in the cell's size or checked against measurements, and a d or f level can depend strongly on the functional from which G₀W₀ starts.", "host's_gap_eV": 1.76, "levels": {"(+1/0)": {"r²SCAN's_level_as_percent_of_HSE06's_gap": 20, "G₀W₀'s_level_above_its_valence_band_eV": 0.38, "as_percent_of_its_gap": 22, "steps": [{"from_charge": 1, "to_charge": 0, "G₀W₀'s_level_with_the_atoms_held_eV": 0.37, "r²SCAN's_relaxation_energy_eV": 0.11, "change_in_a_larger_supercell_eV": 0.13}]}}}}, "HSE06": {"method": {"name": "HSE06 supercell at one k-point, with the atoms relaxed from where r²SCAN left them after a search in PBEsol, and corrected for its size, with r²SCAN's changes of energy in a larger supercell of 96 atoms at four k-points", "program": "Our DFT code, after the semilocal runs in VASP 6.6.1, with our own scripts for the search, the relaxations and the size correction", "known_error": "As it's run here, against 33 measured levels of 4d and 5d metals on a site (21 in Si or Ge), this method was 0.12 eV off on average, or 10% of the gap (32% at worst), and mostly too high, where guessing mid-gap is 26% off. Any that it didn't find in the gap (6) count as at its edge. That passed our mark. The tests of the method as it's run here weren't blind: the calculation, and our rules for which values count, were refined after results on those cases had been seen, though nothing was fitted to them. It usually binds a localised hole less deeply than the study in r²SCAN does."}, "values": {"host_band_gap_eV": 1.67, "stable_charges": [1, 0, -1, -2], "transition_levels": [{"charges": "+1/0", "above_valence_band_eV": 0.29, "below_conduction_band_eV": 1.38}, {"charges": "0/-1", "above_valence_band_eV": 0.8, "below_conduction_band_eV": 0.87}, {"charges": "-1/-2", "above_valence_band_eV": 1.3, "below_conduction_band_eV": 0.38}], "capture_of_a_carrier": {"check_of_the_relaxation_energy": {"method": "r²SCAN in VASP, on its own structures, corrected for each cell's size", "in_the_first_supercell_at_one_k_point_eV": 0.17, "in_96_atoms_with_four_k_points_eV": 0.12}, "charge_before": 0, "captures": "electron", "zero_phonon_line_eV": 0.87, "relaxation_energy_eV": 0.18, "mean_phonon_energy_meV": 23, "huang_rhys_factor": 7.5, "classical_barrier_to_nonradiative_capture_eV": 0.68, "emission_peak_if_radiative_eV": 0.7, "emission_width_at_300_K_eV": 0.23}}}, "DD-RSH-CAM": {"method": {"name": "DD-RSH-CAM supercell at one k-point, with the atoms relaxed from where r²SCAN left them after a search in PBEsol, and corrected for its size, with r²SCAN's changes of energy in a larger supercell of 96 atoms at four k-points", "program": "Our DFT code, after the semilocal runs in VASP 6.6.1, with our own scripts for the search, the relaxations and the size correction", "known_error": "As it's run here, against 31 measured levels of 4d and 5d metals on a site (21 in Si or Ge), this method was 0.17 eV off on average, or 13% of the gap (32% at worst), and mostly too high, where guessing mid-gap is 25% off. Any that it didn't find in the gap (6) count as at its edge. That passed our mark. It gave no value for 2 more. The tests of the method as it's run here weren't blind: the calculation, and our rules for which values count, were refined after results on those cases had been seen, though nothing was fitted to them. Localised holes have come out over 1 eV too deep, which for Li in MgO is over 150% of the measured depth."}, "values": {"host_band_gap_eV": 1.89, "stable_charges": [1, 0, -1, -2], "transition_levels": [{"charges": "+1/0", "above_valence_band_eV": 0.33, "below_conduction_band_eV": 1.56}, {"charges": "0/-1", "above_valence_band_eV": 0.83, "below_conduction_band_eV": 1.06}, {"charges": "-1/-2", "above_valence_band_eV": 1.35, "below_conduction_band_eV": 0.54}], "capture_of_a_carrier": {"check_of_the_relaxation_energy": {"method": "r²SCAN in VASP, on its own structures, corrected for each cell's size", "in_the_first_supercell_at_one_k_point_eV": 0.17, "in_96_atoms_with_four_k_points_eV": 0.12}, "charge_before": 0, "captures": "electron", "zero_phonon_line_eV": 1.06, "relaxation_energy_eV": 0.18, "mean_phonon_energy_meV": 23, "huang_rhys_factor": 7.8, "classical_barrier_to_nonradiative_capture_eV": 1.05, "emission_peak_if_radiative_eV": 0.87, "emission_width_at_300_K_eV": 0.24}}}}, "agreement": "The functionals r²SCAN, HSE06 and DD-RSH-CAM agree that this defect can turn positive (a donor level) or negative (an acceptor level), but not on its charges: in r²SCAN it is stable at a charge of +2, +1, 0, −1 and −2; in HSE06 and DD-RSH-CAM at +1, 0, −1 and −2. A level counts here however deep it is, and needn't dope the crystal. Of the levels that can be compared, (−1/−2) differs most: HSE06 and DD-RSH-CAM put it 78% and 71% of the way up their gaps, and differ by 7% of the gap. Levels that aren't settled in r²SCAN are left out of this comparison, and may differ more. These results aren't independent: the hybrids start from r²SCAN's structures and spins, or from each other's, and try no other charge, and r²SCAN takes HSE06's band edges.", "formation_energy_from_the_elements_in_mid_gap": {"about": "The guest comes from its element at 0 K, and any atom that it replaces returns to its own, so no compound limits their chemical potentials. The Fermi level is in the middle of HSE06's gap, and each method has its own lowest charge there. The elements have r²SCAN's structures and magnetic orders in each method, but for weak moments and moves worth under 0.05 eV, and any change that r²SCAN found in a larger supercell is added in each. Unless it's noted otherwise, the r²SCAN and rev-vdW-DF2 values are VASP's, shifted by our DFT code's difference from it on single points in r²SCAN. The HSE06 value comes from the same code and supercells as its levels, with no dispersion forces. The rev-vdW-DF2 value comes from single points in VASP on r²SCAN's structures and spins, at each charge within 0.5 eV of the lowest in r²SCAN. HSE06's and rev-vdW-DF2's formation energies haven't been checked against measurements. The charge in mid-gap is −1 in r²SCAN, −1 in HSE06, 0 in rev-vdW-DF2. HSE06's value rests on elemental Pt, and a hybrid is poorly suited to a metal with partly filled d bands.", "r²SCAN": {"program": "VASP, shifted towards our DFT code", "charge": -1, "energy_eV": 2.04}, "HSE06": {"program": "our DFT code", "charge": -1, "energy_eV": 1.94, "by_charge_with_fermi_level_at_valence_band_top_eV": {"+1": 1.68, "0": 1.97, "−1": 2.77, "−2": 4.07}}, "rev-vdW-DF2": {"program": "VASP, shifted towards our DFT code", "charge": 0, "energy_eV": 1.9}, "agreement": {"on_the_sign": "they agree", "spread_eV": 0.14, "spread_as_percent_of_the_mean_size": 7}}, "explaining_quantities": {"about": "These are for the first supercell, and the charges that came out stable, except those whose energy is only an estimate. Each functional relaxes from the last one's structure, and stops once it's predicted to gain under 8 meV more (16 in r²SCAN, after its first step), so distances may be a few hundredths of an Å off its own minimum, or still the last one's. One k-point can split bonds that should be equal, by as much as 6% for a soft centre in a narrow gap, and so a splitting of that size doesn't show a real distortion. A guest's move off its site may be false too. Orbitals are Kohn–Sham ones at the supercell's one k-point, which misses the band edges, and count from that functional's own valence-band top with no correction for the cell's charge, so they aren't transition levels. The nearest atoms needn't all be bonded.", "host_band_edges_on_r²SCAN's_structure_with_the_mean_potentials_aligned": {"r²SCAN": {"valence_band_top_eV": 0.0, "conduction_band_bottom_eV": 1.28}, "HSE06": {"valence_band_top_eV": -0.18, "conduction_band_bottom_eV": 1.49}}, "host_static_permittivity_in_r²SCAN_principal_values": [12.6, 12.6, 12.6], "r²SCAN": {"moments_and_shares": "within VASP's atomic spheres", "nearest_atoms_of_the_replaced_atom_Å": {"As": [2.46, 2.46, 2.46, 2.46]}, "by_charge": {"+2": {"nearest_atoms_Å": {"As": [2.43, 2.43, 2.43, 2.43]}, "guest_off_its_site_Å": 0.07, "largest_move_of_a_host_atom_Å": 0.11, "the_cell's_moment_μB": 1, "moment_on_the_guest_μB": 0.23, "highest_filled_orbital": {"eV": -0.32, "percent_on_the_guest": 28}, "lowest_empty_orbital": {"eV": 0.0, "percent_on_the_guest": 34}}, "+1": {"is_settled": false, "nearest_atoms_Å": {"As": [2.41, 2.42, 2.46, 2.45]}, "guest_off_its_site_Å": 0.2, "largest_move_of_a_host_atom_Å": 0.21, "the_cell's_moment_μB": 0, "highest_filled_orbital": {"eV": -0.16, "percent_on_the_guest": 32}, "lowest_empty_orbital": {"eV": 0.2, "percent_on_the_guest": 37}}, "0": {"is_settled": false, "nearest_atoms_Å": {"As": [2.41, 2.42, 2.47, 2.47]}, "guest_off_its_site_Å": 0.19, "largest_move_of_a_host_atom_Å": 0.2, "the_cell's_moment_μB": 1, "moment_on_the_guest_μB": 0.31, "highest_filled_orbital": {"eV": 0.08, "percent_on_the_guest": 35}, "lowest_empty_orbital": {"eV": 0.54, "percent_on_the_guest": 43}}, "-1": {"is_settled": false, "nearest_atoms_Å": {"As": [2.42, 2.43, 2.47, 2.48]}, "guest_off_its_site_Å": 0.19, "largest_move_of_a_host_atom_Å": 0.12, "the_cell's_moment_μB": 2, "moment_on_the_guest_μB": 0.66, "highest_filled_orbital": {"eV": 0.37, "percent_on_the_guest": 40}, "lowest_empty_orbital": {"eV": 0.91, "percent_on_the_guest": 48}}, "-2": {"nearest_atoms_Å": {"As": [2.42, 2.43, 2.44, 2.44]}, "guest_off_its_site_Å": 0.05, "largest_move_of_a_host_atom_Å": 0.13, "percent_of_the_trapped_carrier_on_the_guest": 50}}}, "HSE06": {"moments_and_shares": "Hirshfeld's and Voronoi's, in our DFT code", "nearest_atoms_of_the_replaced_atom_Å": {"As": [2.46, 2.46, 2.46, 2.46]}, "by_charge": {"+1": {"nearest_atoms_Å": {"As": [2.4, 2.41, 2.44, 2.44]}, "guest_off_its_site_Å": 0.23, "largest_move_of_a_host_atom_Å": 0.23, "the_cell's_moment_μB": 0, "highest_filled_orbital": {"eV": -0.31, "percent_on_the_guest": 17}, "lowest_empty_orbital": {"eV": 0.56, "percent_on_the_guest": 26}}, "0": {"nearest_atoms_Å": {"As": [2.4, 2.41, 2.46, 2.46]}, "guest_off_its_site_Å": 0.21, "largest_move_of_a_host_atom_Å": 0.22, "the_cell's_moment_μB": 1, "moment_on_the_guest_μB": 0.35, "highest_filled_orbital": {"eV": 0.02, "percent_on_the_guest": 21}, "lowest_empty_orbital": {"eV": 0.9, "percent_on_the_guest": 30}}, "-1": {"no_atom_moved_in_this_functional": true, "nearest_atoms_Å": {"As": [2.42, 2.43, 2.47, 2.48]}, "guest_off_its_site_Å": 0.19, "largest_move_of_a_host_atom_Å": 0.12, "the_cell's_moment_μB": 2, "moment_on_the_guest_μB": 0.78, "highest_filled_orbital": {"eV": 0.31, "percent_on_the_guest": 25}, "lowest_empty_orbital": {"eV": 1.32, "percent_on_the_guest": 34}}, "-2": {"nearest_atoms_Å": {"As": [2.43, 2.43, 2.43, 2.43]}, "guest_off_its_site_Å": 0.01, "largest_move_of_a_host_atom_Å": 0.11, "the_cell's_moment_μB": 1, "moment_on_the_guest_μB": 0.41, "highest_filled_orbital": {"eV": 0.69, "percent_on_the_guest": 28}, "lowest_empty_orbital": {"eV": 1.63, "percent_on_the_guest": 34}}}}, "DD-RSH-CAM": {"moments_and_shares": "Hirshfeld's and Voronoi's, in our DFT code", "nearest_atoms_of_the_replaced_atom_Å": {"As": [2.46, 2.46, 2.46, 2.46]}, "by_charge": {"+1": {"nearest_atoms_Å": {"As": [2.4, 2.4, 2.43, 2.43]}, "guest_off_its_site_Å": 0.24, "largest_move_of_a_host_atom_Å": 0.25, "the_cell's_moment_μB": 0, "highest_filled_orbital": {"eV": -0.32, "percent_on_the_guest": 15}, "lowest_empty_orbital": {"eV": 0.66, "percent_on_the_guest": 24}}, "0": {"nearest_atoms_Å": {"As": [2.4, 2.4, 2.45, 2.45]}, "guest_off_its_site_Å": 0.22, "largest_move_of_a_host_atom_Å": 0.24, "the_cell's_moment_μB": 1, "moment_on_the_guest_μB": 0.35, "highest_filled_orbital": {"eV": 0.02, "percent_on_the_guest": 20}, "lowest_empty_orbital": {"eV": 1.01, "percent_on_the_guest": 29}}, "-1": {"nearest_atoms_Å": {"As": [2.42, 2.42, 2.46, 2.46]}, "guest_off_its_site_Å": 0.2, "largest_move_of_a_host_atom_Å": 0.13, "the_cell's_moment_μB": 2, "moment_on_the_guest_μB": 0.78, "highest_filled_orbital": {"eV": 0.3, "percent_on_the_guest": 23}, "lowest_empty_orbital": {"eV": 1.43, "percent_on_the_guest": 33}}, "-2": {"nearest_atoms_Å": {"As": [2.42, 2.42, 2.42, 2.43]}, "guest_off_its_site_Å": 0.0, "largest_move_of_a_host_atom_Å": 0.12, "the_cell's_moment_μB": 1, "moment_on_the_guest_μB": 0.43, "highest_filled_orbital": {"eV": 0.67, "percent_on_the_guest": 26}, "lowest_empty_orbital": {"eV": 1.74, "percent_on_the_guest": 34}}}}}, "structure": {"host": {"relaxed_in": "r²SCAN", "relaxed_by": "our DFT code", "cell": {"a": 5.671}, "sites": [["Ga", "3c", 0, 0.5, 0.5], ["Al", "1a", 0, 0, 0], ["As", "4e", 0.2498, 0.2498, 0.2498]], "starting_structure": "an ordered model of a disordered alloy, made by putting other elements into a structure from the Materials Project or the Crystallography Open Database and relaxing it with the learned potential PET-OMat"}, "defect_in_r²SCAN": {"supercell_vectors_Å": [[-5.671, -5.671, 5.671], [-5.671, 5.671, 5.671], [-5.671, 0.0, -11.342]], "the_16_nearest_atoms_from_the_guest_by_charge_Å": {"+2": [["As", 1.49, -1.28, -1.43], ["As", -1.49, -1.28, 1.44], ["As", 1.41, 1.43, 1.37], ["As", -1.42, 1.43, -1.36], ["Al", -0.05, -2.73, -2.81], ["Al", 0.05, -2.72, 2.81], ["Ga", -2.86, -2.76, -0.04], ["Ga", 2.87, -2.76, 0.04], ["Al", 0.03, 2.88, -2.82], ["Al", -0.04, 2.89, 2.83], ["Ga", -2.87, 0.01, -2.85], ["Ga", 2.87, 0.0, 2.85], ["Ga", 2.86, 2.9, -0.06], ["Ga", -2.86, 2.9, 0.06], ["Ga", -2.9, 0.11, 2.89], ["Ga", 2.9, 0.11, -2.9]], "+1, not settled": [["As", 1.56, -1.1, -1.47], ["As", -1.57, -1.08, 1.49], ["As", 1.39, 1.52, 1.34], ["As", -1.41, 1.52, -1.31], ["Al", -0.03, -2.55, -2.78], ["Al", 0.01, -2.55, 2.8], ["Ga", 2.87, -2.6, 0.02], ["Ga", -2.88, -2.6, 0.01], ["Ga", -2.87, 0.15, -2.82], ["Ga", 2.85, 0.15, 2.84], ["Al", 0.01, 2.98, -2.78], ["Al", -0.03, 2.98, 2.8], ["Ga", 2.84, 3.01, -0.04], ["Ga", -2.86, 3.01, 0.05], ["Ga", 2.95, 0.23, -2.93], ["Ga", -2.96, 0.24, 2.94]], "0, not settled": [["As", 1.52, -1.1, -1.52], ["As", -1.53, -1.09, 1.52], ["As", -1.41, 1.47, -1.4], ["As", 1.39, 1.47, 1.41], ["Al", -0.01, -2.57, -2.82], ["Al", -0.01, -2.57, 2.82], ["Ga", 2.83, -2.57, -0.01], ["Ga", -2.84, -2.57, 0.02], ["Ga", 2.87, 0.16, 2.87], ["Ga", -2.88, 0.17, -2.86], ["Ga", 2.8, 2.95, 0.0], ["Al", 0.0, 2.95, -2.8], ["Ga", -2.82, 2.95, 0.0], ["Al", -0.01, 2.96, 2.81], ["Ga", 2.95, 0.2, -2.94], ["Ga", -2.96, 0.2, 2.95]], "-1, not settled": [["As", 1.5, -1.2, -1.48], ["As", -1.5, -1.19, 1.49], ["As", -1.38, 1.54, -1.36], ["As", 1.37, 1.54, 1.37], ["Al", 0.02, -2.62, -2.82], ["Al", -0.03, -2.62, 2.83], ["Ga", 2.84, -2.63, -0.03], ["Ga", -2.85, -2.63, 0.04], ["Ga", -2.83, 0.2, -2.81], ["Ga", 2.82, 0.2, 2.82], ["Ga", 2.89, 0.17, -2.88], ["Al", -0.01, 2.99, -2.8], ["Ga", -2.9, 0.17, 2.89], ["Ga", 2.81, 2.98, 0.02], ["Al", 0.0, 2.99, 2.81], ["Ga", -2.82, 2.98, -0.01]], "-2": [["As", -1.47, -1.32, 1.4], ["As", 1.38, -1.34, -1.48], ["As", -1.46, 1.31, -1.45], ["As", 1.4, 1.37, 1.45], ["Ga", 2.77, -2.77, -0.08], ["Ga", 2.78, 2.79, 0.03], ["Al", -0.08, -2.78, 2.79], ["Al", -0.06, 2.78, -2.81], ["Al", 0.0, 2.81, 2.8], ["Ga", -2.84, 2.78, -0.07], ["Ga", -2.86, -2.77, 0.03], ["Al", 0.0, -2.79, -2.85], ["Ga", 2.82, 0.05, 2.85], ["Ga", 2.83, -0.05, -2.88], ["Ga", -2.91, -0.04, 2.83], ["Ga", -2.9, 0.04, -2.89]]}}}, "notes": {"on all the methods": ["Charges from +3 to −3 were calculated, in a supercell of 48 atoms whose images lie 9.8 Å apart. There, at one mean-value k-point, away from Γ, VASP relaxed 59 defect structures with PBEsol, and then, with r²SCAN, the best at each charge that the defect held. A relaxation stops, often at its first step in the second functional, once it is predicted to gain under 4 meV more in the first or 8 meV in the second (16 after its first step), and that gain is counted. One that runs out of steps may have up to 50 meV left. The size correction (after Kumagai and Oba) uses a static permittivity of 12.6. Of the structures in PBEsol, 32 began from random distortions, at charges of +2, +1, 0, −1, −2 and −3. Where PBEsol left other forms near the best there, the lowest few were relaxed in r²SCAN too. That stage found no clearly lower state that is counted.", "Only the nearest neighbours are listed, so longer bonds may be left out.", "Every value leaves out spin–orbit coupling, which in r²SCAN narrows the host's gap by 0.10 eV (8%). It is strong in the 5d shell of Pt, so any level or spin that involves that shell is less sure.", "The host was relaxed with its symmetry kept. On a coarser k-mesh that both codes took, VASP's gap with the supercell's PAW files differs from our DFT code's in HSE06 by −0.017 eV (−1.0%), and in DD-RSH-CAM by −0.084 eV (−4.5%). The conduction-band bottom is set by our DFT code's gap, so depths below it from VASP's cells would change by as much against VASP's own.", "DD-RSH-CAM's share of exact exchange comes from the electronic permittivity in r²SCAN, and wasn't made self-consistent. Fitted to the screening in the random-phase approximation on r²SCAN's bands, its inverse range is 1.20 Å⁻¹.", "The search can still miss a lower structure. In 91 settled defects of a random sample, twelve further random starting structures at each charge that they held lowered the least energy at some Fermi level by over 0.1 eV in 11, in r²SCAN's first supercell. The median of those falls was 0.4 eV (17% of the gap), and the largest 1.9 eV. Counting unstable charges too, 27 of 424 states fell by over 0.1 eV. This record's values include no such further random structures.", "To scale any error here, 0.1 eV is 6% of this crystal's gap in HSE06. The tests and other runs of ours that the methods' notes cite mostly used earlier builds of the programs."], "on r²SCAN": ["Aligned by the mean electrostatic potential, HSE06's valence-band top lies 0.18 eV below r²SCAN's, and its conduction-band bottom 0.21 eV above r²SCAN's, whose gap is 1.28 eV with the supercell's settings. Unless it is said below, a deep level stays put while those edges move, so its depth changes by that edge's shift.", "With r²SCAN, VASP also relaxed the states that are stable or nearly so in a larger supercell, of 96 atoms whose images lie 13.9 Å apart, and corrected them likewise. That changed their energies by −0.53 eV at +2, −0.26 eV at +1, −0.13 eV at 0, −0.07 eV at −1, −0.04 eV at −2, −0.11 eV at −2 with the hole trapped and −0.02 eV at −3. In that cell they and the perfect crystal were last relaxed with four k-points in place of one, which by itself changed their energies by up to 0.15 eV, except that a state with a trapped or a widely spread carrier kept one, and takes that change from a state without it. The results include those changes, while the structures and the relaxation that follows a capture are the first cell's. Any other charge takes the change of the nearest one that was repeated without a trapped carrier. Counting from the valence-band top, the first cell alone gave (+1/0) at 0.21 eV; (0/−1) at 0.75 eV; (−1/−2) at 1.35 eV. A still larger cell might move (+2/+1) and (+1/0) by up to as much again, either way.", "The level (−1/−2) isn't settled, since if the localised hole comes out too deep, it comes out too near the valence band. The crossing (−1/−3) doesn't depend on that, and lies 1.59 eV above the valence-band top.", "At a charge of +1, it has 4 As at 2.41 to 2.46 Å, where Ga had 4 As at 2.46 Å. At a charge of 0, with one unpaired electron and 46% of the atoms' spin on one Pt, it has 4 As at 2.41 to 2.47 Å, where Ga had 4 As at 2.46 Å. At a charge of +2, with one unpaired electron and 37% of the atoms' spin on one Pt, it has 4 As at 2.43 Å, where Ga had 4 As at 2.46 Å. At a charge of −1, with two unpaired electrons and 51% of the atoms' spin on one Pt, it has 4 As at 2.42 to 2.48 Å, where Ga had 4 As at 2.46 Å. At a charge of −3, it has 4 As at 2.42 Å, where Ga had 4 As at 2.46 Å. At a charge of −2 the defect has the localised hole. 50% of its orbital is on one Pt, with 7% on one As nearby. The Pt's 4 bonds to As, of 2.42 Å, lengthen by 0.02 Å.", "These energies put the crystal 3 meV per atom above its competing phases of other formulas, which is within the functional's error, so it is taken as level with them, which narrows the chemical potentials' range or fixes them.", "At a charge of 0 the defect can capture an electron from the conduction-band bottom, which frees 0.87 eV. The atoms then move, by 2.8 amu^½ Å in mass-weighted distance, and give 0.17 eV to phonons, so the emission peaks at 0.70 eV. Of that relaxation, 0.03 eV is the correction for the cell's size, mostly for the ions' polarisation beyond it. The motion and its forces are only those within the cell. By the forces that set off that motion, the phonons' mean energy is 23 meV, and so the Huang–Rhys factor is 7.2. That makes the band 0.15 eV wide at half its height in the cold, and 0.23 eV at 300 K. The two states' parabolas cross 0.73 eV up, which is the classical barrier to capture without light. Any error in HSE06's gap passes into these energies. Stiff modes rule the phonons' mean energy, so the Huang–Rhys factor is a lower bound. This isn't the light of a transition within Pt's own d or f shells, which wasn't calculated. In our tests of an earlier version of this method in GaN, emission peaks were 0.15 to 0.9 eV too low, or 4 to 26% of its gap.", "Where Pt has a partly filled d or f shell, its levels are less sure, since r²SCAN misplaces such a shell. The spin isn't settled, since in the first supercell, with two unpaired electrons the charge of +1 lies only about 0.05 eV higher than with none; and with three unpaired electrons the charge of 0 lies only about 0.03 eV higher than with one; and with no unpaired electrons the charge of −1 lies only about 0.01 eV higher than with two. That near the valence-band top, and at so high a charge, (+2/+1) may not lie in the gap at all, given the error of the correction for the cell's size.", "These numbers aren't settled, and are only for information. With the Fermi level at the valence-band top, the formation energy came out at 2.86 eV at a charge of +3. Counted from the valence-band top, the runs put the level (−1/−2) at 1.32 eV.", "The level (+2/+1) lies inside r²SCAN's own valence band, and would leave the gap if it moved with that edge to HSE06's. In GaN, two holes that spread as far over their neighbours as this one still came out about 0.2 eV too deep, or 6% of its gap, in the larger supercell.", "The chemical potentials rest on energies at 0 K in r²SCAN, by our DFT code, of the elements, the host and any competing phases, each relaxed within its symmetry and searched for lower magnetic states in small cells. Those phases were picked from lists of known and predicted crystals by earlier calculations and learned potentials' estimates, so one may have been missed. Unmeasured cells that seem to be only the host with a little of the guest weren't counted."], "on HSE06": ["Our DFT code then relaxed the perfect cell and eleven of the defect's structures in HSE06, on the same lattice. The perfect cell's atoms hardly moved. The valence-band top and the gap of 1.67 eV are HSE06's by our DFT code for the crystal's own cell, whose atoms were relaxed likewise, but on a k-mesh and with its symmetry kept. That hardly changed the gap.", "At each structure's end our DFT code searched for a lower electronic state, with the net spin free. The atoms were held in that search, so it can miss a state that is lower only once they have moved. For the states that count it found none more than 0.03 eV lower.", "With r²SCAN, VASP also relaxed the states that are stable or nearly so in a larger supercell, of 96 atoms whose images lie 13.9 Å apart, and corrected them likewise. That changed their energies by −0.53 eV at +2, −0.26 eV at +1, −0.13 eV at 0, −0.07 eV at −1, −0.11 eV at −2 and −0.02 eV at −3. In that cell they and the perfect crystal were last relaxed with four k-points in place of one, which by itself changed their energies by up to 0.15 eV, except that a state with a trapped or a widely spread carrier kept one, and takes that change from a state without it. HSE06 wasn't run in that cell, and its energies at those charges are given the same changes. A still larger cell might move a level by up to as much again, either way. Any other charge takes the change of the nearest one that was repeated without a trapped carrier. Where its own hole is spread and not trapped, that state takes the change of the one without it.", "As the Fermi level rises through the gap, the defect's charge goes from +1 to 0, then −1, then −2. (+1/0) lies 0.29 eV above the valence-band top and 1.38 eV below the conduction-band bottom. (0/−1) lies 0.80 eV above the valence-band top and 0.87 eV below the conduction-band bottom. (−1/−2) lies 1.30 eV above the valence-band top and 0.38 eV below the conduction-band bottom.", "Counting from the valence-band top, the study from r²SCAN's energies, in the same gap, has (+2/+1) at 0.05 eV; (+1/0) at 0.34 eV; (0/−1) at 0.81 eV; (−1/−2) unsettled at 1.32 eV. That study's energy at a charge of −2 isn't plain r²SCAN's, whose self-interaction tends to spread a carrier. The trapped hole's energy is taken from its orbital, as calculated in the same structure without that carrier.", "At a charge of +1, it has 4 As at 2.40 to 2.44 Å, where Ga had 4 As at 2.46 Å. At a charge of 0, with one unpaired electron and 35% of the atoms' spin on one Pt, it has 4 As at 2.40 to 2.46 Å, where Ga had 4 As at 2.46 Å. At a charge of −1, with two unpaired electrons and 39% of the atoms' spin on one Pt, it has 4 As at 2.42 to 2.48 Å, where Ga had 4 As at 2.46 Å. At a charge of −2, with one unpaired electron and 41% of the atoms' spin on one Pt, it has 4 As at 2.43 Å, where Ga had 4 As at 2.46 Å.", "The defect's own relaxation in HSE06 gained 0.01 eV at +3, 0.01 eV at +2, 0.01 eV at +1, 0.01 eV at 0, 0.00 eV at −1, 0.00 eV at −2 and 0.00 eV at −3. With self-interaction taken out, the study in r²SCAN traps a hole 1.87 eV from the valence-band top, at a charge of −2. Methods can differ by half an eV or more on such a carrier, even on one structure.", "At a charge of 0 the defect can capture an electron from the conduction-band bottom, which frees 0.87 eV. The atoms then move, by 3.1 amu^½ Å in mass-weighted distance, and give 0.18 eV to phonons, so the emission peaks at 0.70 eV. Of that relaxation, 0.03 eV is the correction for the cell's size, mostly for the ions' polarisation beyond it. The motion and its forces are only those within the cell. By the forces that set off that motion, the phonons' mean energy is 23 meV, and so the Huang–Rhys factor is 7.5. That makes the band 0.15 eV wide at half its height in the cold, and 0.23 eV at 300 K. The two states' parabolas cross 0.68 eV up, which is the classical barrier to capture without light. Any error in HSE06's gap passes into these energies. Stiff modes rule the phonons' mean energy, so the Huang–Rhys factor is a lower bound. This isn't the light of a transition within Pt's own d or f shells, which wasn't calculated. This hybrid's light, as it's calculated here, wasn't checked against measurement.", "Where Pt has a partly filled d or f shell, its levels are less sure, since its starting structures and spins come from semilocal functionals, and a hybrid too can misplace such a shell."], "on DD-RSH-CAM": ["Our DFT code then relaxed the perfect cell and eleven of the defect's structures in DD-RSH-CAM, on the same lattice. The perfect cell's atoms moved by up to 0.01 Å, which gained 0.01 eV, and the defect's structures were given the same moves beforehand. The valence-band top and the gap of 1.89 eV are DD-RSH-CAM's by our DFT code for the crystal's own cell, whose atoms were relaxed likewise, but on a k-mesh and with its symmetry kept. That widened the gap by 0.01 eV. DD-RSH-CAM's share of exact exchange falls from 100% at short range to 9% at long range, which is the inverse of the crystal's electronic permittivity, and is half way between at 0.4 Å.", "At each structure's end our DFT code searched for a lower electronic state, with the net spin free. The atoms were held in that search, so it can miss a state that is lower only once they have moved. For the states that count it found none more than 0.03 eV lower.", "With r²SCAN, VASP also relaxed the states that are stable or nearly so in a larger supercell, of 96 atoms whose images lie 13.9 Å apart, and corrected them likewise. That changed their energies by −0.53 eV at +2, −0.26 eV at +1, −0.13 eV at 0, −0.07 eV at −1, −0.11 eV at −2 and −0.02 eV at −3. In that cell they and the perfect crystal were last relaxed with four k-points in place of one, which by itself changed their energies by up to 0.15 eV, except that a state with a trapped or a widely spread carrier kept one, and takes that change from a state without it. DD-RSH-CAM wasn't run in that cell, and its energies at those charges are given the same changes. A still larger cell might move a level by up to as much again, either way. Any other charge takes the change of the nearest one that was repeated without a trapped carrier. Where its own hole is spread and not trapped, that state takes the change of the one without it.", "As the Fermi level rises through the gap, the defect's charge goes from +1 to 0, then −1, then −2. (+1/0) lies 0.33 eV above the valence-band top and 1.56 eV below the conduction-band bottom. (0/−1) lies 0.83 eV above the valence-band top and 1.06 eV below the conduction-band bottom. (−1/−2) lies 1.35 eV above the valence-band top and 0.54 eV below the conduction-band bottom.", "Counting from the valence-band top, the study from r²SCAN's energies, in HSE06's gap of 1.7 eV, has (+2/+1) at 0.05 eV; (+1/0) at 0.34 eV; (0/−1) at 0.81 eV; (−1/−2) unsettled at 1.32 eV. That puts (+2/+1) 1.62 eV, (+1/0) 1.33 eV and (0/−1) 0.87 eV below HSE06's conduction-band bottom. That study's energy at a charge of −2 isn't plain r²SCAN's, whose self-interaction tends to spread a carrier. The trapped hole's energy is taken from its orbital, as calculated in the same structure without that carrier.", "At a charge of +1, it has 4 As at 2.40 to 2.43 Å, where Ga had 4 As at 2.46 Å. At a charge of 0, with one unpaired electron and 36% of the atoms' spin on one Pt, it has 4 As at 2.40 to 2.45 Å, where Ga had 4 As at 2.46 Å. At a charge of −1, with two unpaired electrons and 39% of the atoms' spin on one Pt, it has 4 As at 2.42 to 2.46 Å, where Ga had 4 As at 2.46 Å. At a charge of −2, with one unpaired electron and 42% of the atoms' spin on one Pt, it has 4 As at 2.42 Å, where Ga had 4 As at 2.46 Å.", "The defect's own relaxation in DD-RSH-CAM gained 0.01 eV at +3, 0.01 eV at +2, 0.02 eV at +1, 0.01 eV at 0, 0.01 eV at −1, 0.01 eV at −2 and 0.01 eV at −3. With self-interaction taken out, the study in r²SCAN traps a hole 1.87 eV from the valence-band top, at a charge of −2. Methods can differ by half an eV or more on such a carrier, even on one structure.", "At a charge of 0 the defect can capture an electron from the conduction-band bottom, which frees 1.06 eV. The atoms then move, by 3.1 amu^½ Å in mass-weighted distance, and give 0.18 eV to phonons, so the emission peaks at 0.87 eV. Of that relaxation, 0.03 eV is the correction for the cell's size, mostly for the ions' polarisation beyond it. The motion and its forces are only those within the cell. By the forces that set off that motion, the phonons' mean energy is 23 meV, and so the Huang–Rhys factor is 7.8. That makes the band 0.15 eV wide at half its height in the cold, and 0.24 eV at 300 K. The two states' parabolas cross 1.0 eV up, which is the classical barrier to capture without light. Any error in DD-RSH-CAM's gap passes into these energies. Stiff modes rule the phonons' mean energy, so the Huang–Rhys factor is a lower bound. This isn't the light of a transition within Pt's own d or f shells, which wasn't calculated. This hybrid's light, as it's calculated here, wasn't checked against measurement.", "Where Pt has a partly filled d or f shell, its levels are less sure, since its starting structures and spins come from semilocal functionals, and a hybrid too can misplace such a shell."]}, "run_times": ["HSE06 single point, with a search for lower states, in our DFT code, 2 runs (48 atoms): 146 to 200 s each on 8 vCPUs (AMD EPYC).", "HSE06 relaxation, with a search for lower states, in our DFT code, 12 runs (48 atoms): 74 to 1,134 s each on 8 vCPUs (AMD EPYC, Intel Xeon).", "HSE06 band edges of the host in our DFT code, 2 runs (8 atoms): 8 to 12 s each on 16 vCPUs (AMD EPYC).", "HSE06 relaxation of the host's own cell in our DFT code (8 atoms): 14 s on 8 vCPUs (AMD EPYC).", "DD-RSH-CAM single point, with a search for lower states, in our DFT code, 2 runs (48 atoms): 263 to 524 s each on 8 vCPUs (AMD EPYC, Intel Xeon).", "DD-RSH-CAM relaxation, with a search for lower states, in our DFT code, 12 runs (48 atoms): 177 to 1,015 s each on 8 vCPUs (AMD EPYC, Intel Xeon).", "DD-RSH-CAM band edges of the host in our DFT code, 2 runs (8 atoms): 10 to 13 s each on 16 vCPUs (AMD EPYC).", "DD-RSH-CAM relaxation of the host's own cell in our DFT code (8 atoms): 29 s on 8 vCPUs (Intel Xeon).", "HSE06 single point of a reference in our DFT code, 2 runs (1 to 4 atoms): 9 to 31 s each on 8 vCPUs (AMD EPYC).", "r²SCAN single point, with a search for lower states, in our DFT code, 6 runs (48 atoms): 40 to 203 s each on 8 vCPUs (AMD EPYC, Intel Xeon).", "r²SCAN single point of a reference in our DFT code, 2 runs (1 to 4 atoms): 3 to 5 s each on 8 vCPUs (AMD EPYC).", "G₀W₀ of the host in our DFT code (8 atoms): 32 s on 16 vCPUs (Intel Xeon).", "G₀W₀ of a doped supercell in our DFT code (48 atoms): 86 s on 16 vCPUs (AMD EPYC)."]}